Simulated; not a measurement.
{"formula": "NdSF", "space_group": "P4/nmm", "property": "surface energy and band edges", "of": {"face": "(1 0 0)", "termination": "half a plane of NdSF, with NdSF at 1.97 Å beneath it as cut"}, "method": {"name": "r²SCAN on a slab, with HSE06 for the band edges that are marked so", "program": "our DFT code", "known_error": "In our tests on ten faces, ionisation energies were on average 0.4 eV off in HSE06 and 0.8 in r²SCAN, and up to 1.1 and 1.7 too low (MgO), and seven faces' affinities 0.3 and 0.4 eV off on average, and up to 0.9 and 1.2; the surface energy is untested."}, "notes": ["The cut leaves half of one plane on each side, and a face that ends in a whole plane can have very different values.", "The cut breaks 14.6 Nd–S (2.92 Å) and 7.3 Nd–F (2.53 Å) bonds per nm², for the two new faces together.", "The band edges leave out the 4f levels of Nd, which may really lie in the gap and set the ionisation energy or the affinity.", "The slab is bare and stoichiometric. A learned potential (PET-OMat) chose its cut and starting positions, from which r²SCAN relaxed it, with its middle held. A reconstruction may have been missed.", "The remaining notes are on the crystal's structure and ground state.", "Nd is calculated as trivalent, with its 4f electrons held in the core, so their moment and levels are left out. Its PAW file is pslibrary's, regenerated with an added f projector that was set by agreement with VASP.", "The gap in r²SCAN is typically 20 to 30% too narrow, by our tests."], "caution": "Some of these results are doubtful; see the notes after them.", "structure": {"origin_choice": 2, "cell": {"a": 3.946, "c": 6.935}, "sites": [["Nd", "2c", 0.25, 0.25, 0.2281], ["S", "2c", 0.25, 0.25, 0.6487], ["F", "2a", 0.75, 0.25, 0]], "relaxed_in": "r²SCAN", "starting_structure": "a measured one from the Crystallography Open Database", "slab": {"atoms": 72, "thickness_A": 23.7, "surface_cell": {"a": 3.95, "b": 13.87, "gamma": 90.0}}}, "values": {"surface_energy_J_per_m2": 1.04, "ionisation_energy_eV": 5.73, "electron_affinity_eV": 4.07, "ionisation_energy_hse06_eV": 6.09, "electron_affinity_hse06_eV": 3.93, "gap_at_face_eV": 1.66, "tensile_surface_stress_averaged_over_directions_N_per_m": 1.1, "outer_atoms_move_out_from_slab_middle_A": {"F": 1.12, "Nd": 0.06, "S": 0.0}}, "ground_state": {"method": "r²SCAN", "program": "our DFT code", "energy_above_hull_meV_per_atom": 0, "magnetic_order_without_4f_moments": "none"}, "notes_on_the_results": {"notes": ["Relaxing moves F atoms by up to 1.7 Å, so the values are of a face that has rearranged, and may no longer end as it was cut.", "Another cut of this face gives 0.96 J/m²."]}, "run_times": {"this_property": ["The learned potential PET-OMat, first guess at the structure, which DFT may not use (6 atoms): 11 s on 4 vCPUs (Intel Xeon).", "The learned potential PET-OMat, screening and relaxations of candidate slabs, 3 runs (at most 128 atoms): from 30 s (1 face) to 3.4 min (12 faces) on 16 vCPUs, summing to 4.8 min.", "Our DFT code, r²SCAN relaxation in a fixed cell, 2 runs (25 k-points, cell with vacuum): 12 s (12 atoms, 4 steps) and 14 s (18 atoms, 2 steps) on 4 vCPUs (AMD EPYC).", "Our DFT code, r²SCAN relaxation in a fixed cell, 6 runs (cell with vacuum): from 13 s (24 atoms, 15 k-points, 7 steps) to 83 s (72 atoms, 10 k-points, 7 steps) on 16 vCPUs (AMD EPYC), summing to 3.5 min.", "Our DFT code, r²SCAN single point, 11 runs: from 6 s (6 atoms, 144 k-points) to 35 s (48 atoms, 4 k-points, cell with vacuum) on 4 vCPUs (AMD EPYC), summing to 2.9 min.", "Our DFT code, r²SCAN single point, 5 runs (cell with vacuum): from 13 s (36 atoms, 18 k-points) to 46 s (72 atoms, 12 k-points) on 16 vCPUs (AMD EPYC), summing to 2.1 min.", "Our DFT code, r²SCAN single point with band energies, 4 runs (cell with vacuum): from 12 s (18 atoms, 36 k-points, bands at 23 k-points) to 98 s (72 atoms, 12 k-points, bands at 21 k-points) on 16 vCPUs (AMD EPYC), summing to 3.0 min.", "Our DFT code, r²SCAN single point with band energies, 2 runs (6 atoms, bands at 1 k-point): 5 s (108 k-points) and 5 s (64 k-points) on 4 vCPUs (AMD EPYC).", "Our DFT code, HSE06 single point with band energies (6 atoms, 108 k-points, bands at 2 k-points): 23 s on 16 vCPUs (AMD EPYC).", "Our DFT code, HSE06 single point, 4 runs (cell with vacuum): from 32 s (12 atoms, 16 k-points) to 12 min (48 atoms, 4 k-points) on 16 vCPUs (AMD EPYC), summing to 22 min.", "Together these used 9.7 vCPU-hours.", "These runs were for 4 cuts of its faces together."]}}